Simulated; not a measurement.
{"formula": "InGaS3", "space_group": "Cmc2_1", "property": "self-trapping of a carrier as a small polaron", "of": {"carrier": "electron"}, "method": {"name": "r²SCAN+rVV10 supercell at one k-point, searched from several distortions in PBEsol, with the carrier's self-interaction avoided by taking its energy from an orbital of the distorted, neutral cell and its forces from a run with a twentieth of it, and corrected for the cell's size", "program": "VASP 6.6.1, with our DFT code for the permittivities, and pydefect 0.10.1 for the correction", "known_error": "In 34 cases in oxides and halides, of which only three were free holes, it agreed with measurement on whether a carrier traps itself."}, "notes": ["A starting distortion around a single atom was calculated for In, and for no other element.", "Only a few of the crystal's bonds and sites were distorted, so a trap elsewhere isn't ruled out.", "The remaining notes are on the crystal's structure and ground state.", "The gap in r²SCAN+rVV10 is typically 20 to 30% too narrow, by our tests."], "structure": {"cell": {"a": 3.763, "b": 19.235, "c": 6.157}, "sites": [["In", "4a", 0, 0.1667, 0], ["Ga", "4a", 0, 0.3856, 0.0555], ["S", "4a", 0, 0.0646, 0.7064], ["S", "4a", 0, 0.2797, 0.2402], ["S", "4a", 0, 0.3969, 0.6948]], "relaxed_in": "r²SCAN+rVV10", "starting_structure": "a calculated one from the Materials Project"}, "values": {"trapping_energy_eV": 0.0}, "ground_state": {"method": "r²SCAN+rVV10", "program": "our DFT code", "energy_above_hull_meV_per_atom": 0, "magnetic_order": "none"}, "notes_on_the_results": {"notes": ["The supercell has 50 atoms, and its images lie 9.7 Å apart. In that cell, at one mean-value k-point, away from Γ, VASP relaxed two starting distortions with PBEsol, in which none bound the electron, and then the likeliest of them with r²SCAN+rVV10. In r²SCAN+rVV10, at that k-point, the undistorted cell's lowest empty orbital is 58% on In and 37% on S, counting only what lies within spheres about the atoms, which would miss much of it if it is s-like.", "No self-trapped electron was found. Held on a single In (one with 6 S neighbours), it costs 0.30 eV more than a free electron at the conduction-band bottom, and is on the verge of spreading out. So the trapping energy is given as 0. A large polaron, wider than the cell, isn't ruled out."]}, "run_times": {"this_property": ["Our DFT code, r²SCAN single point, 2 runs (10 atoms): 9 s (40 k-points) and 22 s (200 k-points) on 4 vCPUs (AMD EPYC).", "Our DFT code, r²SCAN single point with band energies, 2 runs (10 atoms, 40 k-points): 12 s (bands at 14 k-points) and 25 s (bands at 63 k-points) on 4 vCPUs (AMD EPYC).", "Our DFT code, r²SCAN DFPT Γ-point phonons, permittivity and Born charges with their ground state (10 atoms, 60 k-points, further k-points of its own for the field's response): 38 s on 16 vCPUs (AMD EPYC).", "pydefect, finite-size charge corrections, 3 runs: 3 s each on 4 vCPUs (AMD EPYC), summing to 9 s."]}}